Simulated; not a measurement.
{"formula": "BaAu3Ga4", "space_group": "P4/mmm", "property": "electric field gradients and quadrupole couplings", "method": {"name": "r²SCAN", "program": "dft", "known_error": "These runs use's own PAW data, which differ from the ground state's."}, "notes": ["The gradients are for atoms at rest. Vzz is the tensor's principal value of largest size. A coupling is the size of eQVzz/h, for the isotope's tabulated quadrupole moment Q (Stone, IAEA, INDC(NDS)-0833, 2021). A site's number counts its element's sites in the structure's order.", "Spin–orbit coupling is left out, which can move the gradients at and beside Au. In our tests it moved some heavy elements' by next to nothing, and Bi's in Bi₂Se₃ by over half."], "caution": "Some of these results are doubtful; see the notes after them.", "structure": {"cell": {"a": 4.516, "c": 8.448}, "sites": [["Ba", "1a", 0, 0, 0], ["Au", "1b", 0, 0, 0.5], ["Au", "2h", 0.5, 0.5, 0.1716], ["Ga", "4i", 0, 0.5, 0.3328]], "relaxed_in": "r²SCAN", "starting_structure": "a calculated one from the Alexandria database"}, "values": {"sites": {"Ba": {"Vzz_1e21_V_per_m2": 6.27, "asymmetry": 0.0, "isotope": "137Ba", "quadrupole_coupling_size_MHz": 35.8, "highest_NQR_line_MHz": 17.9}, "Au1": {"Vzz_1e21_V_per_m2": 10.5, "asymmetry": 0.0, "Vzz_axis": "along c", "isotope": "197Au", "quadrupole_coupling_size_MHz": 139, "highest_NQR_line_MHz": 69.6}, "Au2": {"Vzz_1e21_V_per_m2": -2.31, "asymmetry": 0.0, "Vzz_axis": "along c (towards a neighbouring Au)", "isotope": "197Au", "quadrupole_coupling_size_MHz": 30.6, "highest_NQR_line_MHz": 15.3}, "Ga": {"Vzz_1e21_V_per_m2": -3.59, "asymmetry": 0.75, "isotope": "69Ga", "quadrupole_coupling_size_MHz": 14.8, "highest_NQR_line_MHz": 8.09}}}, "ground_state": {"method": "r²SCAN", "program": "dft", "energy_above_hull_meV_per_atom": 0, "magnetic_order": "none"}, "notes_on_the_results": {"notes": ["At Au2, a coarser mesh of k-points changes the gradient by 11%.", "By Löwdin's projections in the DFT code, Au1's d orbitals hold 9.50 electrons, and dxy + dx²−y² − (dxz + dyz)/2 − dz² is −0.04, with z along the axis of Vzz; Au2's d orbitals hold 9.60 electrons, and dxy + dx²−y² − (dxz + dyz)/2 − dz² is −0.04, with z along the axis of Vzz. These counts move charge from anions to cations, so they compare only between sites with like neighbours, and to about 0.03 electron. A positive imbalance makes Vzz more positive, but uneven p orbitals, which aren't counted, often outweigh it.", "The gradient at Au1 and Au2 is less sure than the known error says. Those of linear gold(I) were 11 to 38% too small, and those of square-planar gold(III) up to 1.9 mm/s off, most of all where the measured one is near zero.", "At Ba and Ga, a coarser mesh of k-points may change the gradient by up to a quarter, or by 0.04 × 10²¹ V/m² where it is small."]}, "run_times": {"this_property": ["r²SCAN single point with electric field gradients (8 atoms, 2,268 k-points): 30 s on 4 vCPUs (Intel Xeon).", "r²SCAN single point with electric field gradients on a coarser k-mesh as a check (8 atoms, 1,152 k-points): 25 s on 4 vCPUs (Intel Xeon).", "r²SCAN single point (8 atoms, 512 k-points): 18 s on 4 vCPUs (AMD EPYC).", "Together these used 4.9 vCPU-minutes."]}}